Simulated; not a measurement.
{"title": "The residual resistivity of Mo2N (fcc metal with ordered N in half of its octahedral holes) with O on sites of N, 3.1 for each 100 of all its sites, which is 9% of its N sites", "composition, at.%": {"Mo": 66.7, "N": 30.2, "O": 3.1}, "the perfect crystal": "Mo2N (fcc metal with ordered N in half of its octahedral holes), I4_1/amd (141)", "series": ["The residual resistivity of Mo2N (fcc metal with ordered N in half of its octahedral holes) with O on sites of N", "The residual resistivity of Mo2N (fcc metal with ordered N in half of its octahedral holes) with defects, about 3 for each 100 of all the crystal's sites", "The residual resistivity of nitrides with O on sites of N, about 3 for each 100 of all the crystal's sites"], "method": "The Kubo–Greenwood formula, summed by our own script on the levels and velocities of plane-wave PAW DFT in VASP 6.6.1, in r²SCAN, PBEsol and LDA, all on structures that PBEsol relaxed at 520 eV on 2×2×2 k-points. Each method has one self-consistent run on each cell, on 8 other inequivalent k-points, at 400 eV, with a Gaussian smearing of 0.1 eV and the PBE PAW datasets N, O and Mo. The runs have no spin, and no moments were tried. A periodic cell conducts perfectly by itself, so each one's conductivity, as a mean over directions, was summed with an added scattering rate η of 0.1 to 0.5 eV (a Lorentzian's half width), and fitted to 1/(ρ + aη) + cη. The result is the cells' mean ρ, and the extrapolation is our own. The atoms are at rest, so it leaves out phonons, as well as grain boundaries, surfaces, spin–orbit coupling and localisation beyond the cell.", "structures found by": "Three supercells of different shapes each had 128 Mo and 64 N sites. In each, 6 random N atoms were replaced by O. Each cell was shaken and relaxed on the learned potential PET-MAD, and PBEsol then relaxed its atoms and its cell. The disorder is frozen in, and wasn't annealed. We didn't calculate whether the crystal would hold so much, or would hold it in this form, so a real film may instead have other defects, clusters or a second phase.", "our tests": "We compared about 680 of our results with about 3 defects for each 100 sites, in PBEsol, with the dilute limit by another method and program, which they needn't match exactly. In hosts with ample carriers, about 530 defects with no spin gave a median of 0.99 times that limit, with four fifths between 0.78 and 1.22 times, and all between 0.3 and 2.5. Another 70 weak scatterers, whose limit is under 5 µΩ·cm, gave 0.8 to 2.3 times, and 34 that were run with spin 0.2 to 1.9. In semimetals and other hosts with few carriers, 46 gave 0.1 to 3.3 times. That leaves out the cases that we call unresolved and ten whose guests lay in another place, and no larger amount was compared. The functionals share these errors, so their spread is no bound on them.", "lab check": "This method narrowly passed its lab check on crystals. r²SCAN (or PBEsol, for three with moments) was off by a factor of 1.32 on average, where our limit for passing is 1.35, against the measured residual resistivities of 21 crystals with 2 to 26% of vacancies or solutes. It gave 0.6 to 1.3 times the measured value, but 3.5 times for one nitride whose perfect crystal is unstable. It put in the right order all ten pairs that differ only in amount, and whose measured values differ by over 20%. None had interstitials or exchanged atoms, and none was of NiAl, TiN, Ru, Mo, Rh or Ir.", "doubts": ["Some of these results are doubtful; see the notes after them."], "the methods' range, as % of their mean": 4, "each element's rough share of the states at the Fermi level within the atoms' spheres, in r²SCAN, %": {"Mo": 95, "N": 4, "O": 1}, "the first cell": {"vectors, Å": [[-6.308, -10.454, -4.093], [10.48, -6.27, -4.042], [2.132, -6.271, 12.226]], "atoms, Å": [["N", 2.09, -14.62, -3.96], ["N", 2.11, -18.82, 4.19], ["N", 2.1, -16.72, 6.04], ["N", 4.2, -16.72, 0.12], ["N", 4.2, -14.63, 1.96], ["N", 6.29, -14.63, -3.98], ["N", 6.27, -12.54, -2.14], ["N", 6.3, -16.73, 6.01], ["N", -4.17, -12.54, 0.07], ["N", 6.29, -16.72, -2.13], ["N", -2.12, -10.46, -3.98], ["N", -2.11, -8.36, -2.15], ["N", -2.1, -12.56, 6.0], ["N", 0.03, -12.54, 0.09], ["N", 0.01, -10.44, 1.95], ["N", 2.09, -10.47, -3.95], ["N", 2.09, -8.37, -2.09], ["N", 2.11, -14.63, 4.22], ["N", 2.09, -12.55, 6.06], ["N", 4.21, -12.54, 0.11], ["N", 4.21, -10.45, 1.96], ["N", 6.28, -10.45, -3.97], ["N", 6.28, -8.36, -2.12], ["N", 6.3, -14.63, 4.18], ["N", 6.3, -12.55, 6.04], ["N", 8.41, -12.54, 0.09], ["N", 8.41, -10.45, 1.97], ["N", -2.09, -10.45, 4.14], ["N", 8.4, -14.63, 1.94], ["N", 0.01, -8.34, 0.12], ["N", 0.02, -10.47, 10.07], ["N", 2.11, -10.45, 4.19], ["N", 2.11, -8.36, 6.01], ["N", 4.21, -8.36, 0.14], ["N", 4.2, -6.26, 1.97], ["N", 4.24, -12.55, 8.29], ["N", 2.08, -4.19, -2.12], ["N", 6.31, -10.46, 4.19], ["N", 6.32, -8.37, 6.04], ["N", 8.41, -8.35, 0.11], ["N", 2.1, -16.72, -2.12], ["N", 8.41, -12.55, 8.28], ["N", 6.28, -4.18, -2.1], ["N", 10.49, -10.45, 4.22], ["N", 4.19, -18.81, 1.95], ["N", 0.0, -4.18, 0.1], ["N", -0.01, -2.09, 1.91], ["N", 0.01, -8.37, 8.23], ["N", 10.49, -12.55, 6.03], ["N", 2.12, -6.27, 4.19], ["N", 2.13, -4.18, 6.03], ["N", 4.2, -4.16, 0.13], ["N", 4.22, -8.36, 8.24], ["N", -2.1, -16.71, 5.98], ["N", 0.01, -16.73, 0.11], ["N", 0.02, -14.63, 1.95], ["N", 4.16, -16.72, -8.06], ["N", 4.16, -14.63, -6.21], ["O", 2.06, -12.55, -2.16], ["O", 6.32, -18.81, 4.2], ["O", -2.09, -14.63, 4.17], ["O", -0.02, -6.26, 1.9], ["O", 0.04, -12.54, 8.31], ["O", -2.14, -12.54, -2.23], ["Mo", 2.12, -14.67, -1.86], ["Mo", 4.18, -14.63, -4.09], ["Mo", 4.21, -14.63, -0.15], ["Mo", 2.1, -14.61, 2.1], ["Mo", 2.1, -18.81, 6.28], ["Mo", 4.15, -18.82, 4.06], ["Mo", 2.07, -12.54, -4.28], ["Mo", -0.05, -12.54, -2.03], ["Mo", 4.2, -16.72, 2.22], ["Mo", 6.28, -16.75, -0.02], ["Mo", 6.3, -16.69, 3.91], ["Mo", 4.2, -16.72, 6.15], ["Mo", 6.3, -14.64, -1.87], ["Mo", -2.08, -8.35, -0.03], ["Mo", -2.08, -8.36, 3.89], ["Mo", 6.31, -14.61, 2.07], ["Mo", 4.18, -12.54, -5.9], ["Mo", -2.04, -12.54, 8.13], ["Mo", 6.27, -12.54, -4.24], ["Mo", 4.22, -12.55, -2.01], ["Mo", -4.17, -12.55, 2.17], ["Mo", -2.05, -12.56, -0.01], ["Mo", -2.1, -12.5, 3.9], ["Mo", 6.29, -18.83, 2.01], ["Mo", -2.05, -10.42, -1.88], ["Mo", 0.0, -10.48, -4.07], ["Mo", 0.01, -10.45, -0.15], ["Mo", -2.09, -10.46, 2.04], ["Mo", -2.11, -14.63, 6.3], ["Mo", 0.06, -14.61, 4.07], ["Mo", -0.05, -14.67, 7.98], ["Mo", -4.22, -8.35, -2.06], ["Mo", 0.03, -12.54, 2.19], ["Mo", 2.12, -12.54, 0.03], ["Mo", 2.1, -12.54, 3.94], ["Mo", -0.03, -12.56, 6.11], ["Mo", 2.12, -10.42, -1.85], ["Mo", 4.18, -10.46, -4.09], ["Mo", 4.21, -10.45, -0.14], ["Mo", 2.12, -10.46, 2.08], ["Mo", 2.11, -14.63, 6.31], ["Mo", 4.19, -14.63, 4.08], ["Mo", 4.2, -14.65, 8.02], ["Mo", -0.02, -8.38, -2.0], ["Mo", 4.2, -12.55, 2.22], ["Mo", 6.3, -12.54, -0.02], ["Mo", 6.31, -12.54, 3.93], ["Mo", 4.19, -12.55, 6.17], ["Mo", 6.31, -10.44, -1.86], ["Mo", 8.38, -10.44, -4.07], ["Mo", 8.4, -10.45, -0.14], ["Mo", 6.31, -10.45, 2.08], ["Mo", 6.3, -14.64, 6.29], ["Mo", 8.39, -14.65, 4.05], ["Mo", 6.26, -8.37, -4.23], ["Mo", 4.2, -8.36, -1.97], ["Mo", 8.41, -12.54, 2.2], ["Mo", 0.03, -6.27, 4.08], ["Mo", 10.5, -12.54, 3.93], ["Mo", 8.4, -12.54, 6.16], ["Mo", -2.1, -10.45, 6.24], ["Mo", 0.02, -10.49, 4.06], ["Mo", -0.02, -10.42, 7.97], ["Mo", 8.4, -16.73, 6.14], ["Mo", 0.04, -8.4, 2.21], ["Mo", 2.11, -8.34, 0.02], ["Mo", 2.11, -8.36, 3.92], ["Mo", 0.02, -8.34, 6.12], ["Mo", -2.08, -6.27, -1.82], ["Mo", 2.2, -12.54, 8.17], ["Mo", -0.01, -6.27, -0.21], ["Mo", 8.32, -12.53, -2.02], ["Mo", 2.1, -10.46, 6.29], ["Mo", 4.21, -10.47, 4.07], ["Mo", 4.2, -10.45, 8.0], ["Mo", 2.11, -10.45, 10.2], ["Mo", 4.21, -8.37, 2.23], ["Mo", 6.3, -8.35, 0.0], ["Mo", 6.32, -8.36, 3.93], ["Mo", 4.21, -8.38, 6.13], ["Mo", 2.12, -6.27, -1.85], ["Mo", 6.32, -12.55, 8.15], ["Mo", 4.2, -6.26, -0.13], ["Mo", 2.13, -6.27, 2.07], ["Mo", 6.31, -10.46, 6.29], ["Mo", 8.4, -10.46, 4.08], ["Mo", 8.4, -10.46, 8.02], ["Mo", 4.18, -4.19, -1.99], ["Mo", 8.41, -8.36, 2.22], ["Mo", 10.52, -8.35, -0.01], ["Mo", 4.21, -18.81, -0.16], ["Mo", 2.11, -18.82, 2.08], ["Mo", 6.31, -6.27, -1.84], ["Mo", 10.5, -12.55, 8.14], ["Mo", 8.39, -6.27, -0.13], ["Mo", 6.31, -6.26, 2.09], ["Mo", 10.49, -10.45, 6.31], ["Mo", -4.25, -14.62, 4.05], ["Mo", 6.29, -20.94, 3.92], ["Mo", 2.07, -14.63, -6.08], ["Mo", 0.04, -4.15, 2.2], ["Mo", 2.1, -4.18, 0.0], ["Mo", 2.14, -4.17, 3.93], ["Mo", 10.52, -10.46, 2.1], ["Mo", 10.5, -14.64, 6.29], ["Mo", 2.12, -8.36, 8.12], ["Mo", -0.05, -2.09, -0.19], ["Mo", 8.37, -8.36, -2.0], ["Mo", 2.12, -6.27, 6.28], ["Mo", 4.21, -6.26, 4.08], ["Mo", 4.22, -6.3, 7.98], ["Mo", 2.11, -6.28, 10.18], ["Mo", 4.24, -4.21, 2.23], ["Mo", -0.01, -14.63, -4.08], ["Mo", 0.0, -14.64, -0.15], ["Mo", -2.08, -14.61, 1.99], ["Mo", 4.22, -8.36, 10.33], ["Mo", 6.32, -8.36, 8.15], ["Mo", -2.15, -12.54, -4.33], ["Mo", -4.28, -12.55, -2.04], ["Mo", 0.01, -16.73, 2.2], ["Mo", 2.1, -16.74, -0.01], ["Mo", 2.1, -16.72, 3.93], ["Mo", 0.0, -16.71, 6.12], ["Mo", 4.2, -16.72, -5.95], ["Mo", -4.21, -10.46, -4.13], ["Mo", -4.19, -10.45, -0.19], ["Mo", 4.2, -16.72, -1.99]]}, "notes_on_the_results": {"doubts": ["In r²SCAN, PBEsol and LDA a higher range of η moves the value by over 20%.", "The perfect crystal should give zero, but gives 6.6 µΩ·cm in r²SCAN, 7.0 µΩ·cm in PBEsol and 7.0 µΩ·cm in LDA, as the fit can take low transitions between a crystal's own bands for scattering, and a distorted host may truly scatter. This value may be too high by about as much.", "Even with no defects, the shaken crystal's atoms ended 0.11 Å (rms) from the sites that another functional gave, so the host is unstable, or its structure depends on the functional. Its own distortion is in these values and in the perfect crystal's.", "Even the perfect crystal changed its shape by 3% as it relaxed, from the one that another functional gave, and so may no longer have the named structure."]}, "run_times": ["relaxations with the learned potential PET-MAD, and not DFT, 4 runs (192 atoms): 38 to 682 s each on 4 vCPUs (AMD EPYC).", "PBEsol relaxation, in VASP, 5 runs (192 atoms): 1,314 to 4,821 s each on 32 vCPUs (AMD EPYC, Intel Xeon).", "r²SCAN single point with optical matrix elements, in VASP, 6 runs (192 atoms): 1,246 to 2,907 s each on 32 vCPUs (AMD EPYC, Intel Xeon).", "PBEsol single point with optical matrix elements, in VASP, 6 runs (192 atoms): 1,261 to 2,154 s each on 32 vCPUs (AMD EPYC).", "LDA single point with optical matrix elements, in VASP, 6 runs (192 atoms): 1,102 to 2,573 s each on 32 vCPUs (AMD EPYC, Intel Xeon)."]}